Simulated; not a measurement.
{"formula": "Ba2ScInS5", "space_group": "Cmc2_1", "property": "Bader charges", "method": {"name": "r²SCAN+rVV10, with Bader's analysis of the density", "program": "our DFT code", "known_error": "In our tests on over 100 crystals, our DFT code's and VASP's mean charges of an element differed by 0.01 e in the median, and by about 0.3 e at most, in perchlorates, where our DFT code's match a calculation with all the electrons."}, "notes": ["Sites are numbered by element in the order of the structure's list, and are given only where an element's atoms differ by 0.05 e or more.", "A Bader charge is not an oxidation state: in a salt it's usually smaller, and in an alloy it also counts how the atoms share the space.", "Our own script averages the atoms' charges, and gives any maximum of the density on a bond between two like atoms of a non-metal or metalloid to those atoms.", "The remaining notes are on the crystal's structure and ground state.", "The gap in r²SCAN+rVV10 is typically 20 to 30% too narrow, by our tests."], "structure": {"cell": {"a": 4.031, "b": 17.85, "c": 12.78}, "sites": [["Ba", "4a", 0, 0.1171, 0], ["Ba", "4a", 0, 0.1361, 0.3744], ["Sc", "4a", 0, 0.2141, 0.6648], ["In", "4a", 0, 0.4469, 0.2399], ["S", "4a", 0, 0.0554, 0.6285], ["S", "4a", 0, 0.2893, 0.0367], ["S", "4a", 0, 0.3112, 0.3048], ["S", "4a", 0, 0.3511, 0.6832], ["S", "4a", 0, 0.4955, 0.9094]], "relaxed_in": "r²SCAN+rVV10", "starting_structure": "a calculated one from the Alexandria database"}, "values": {"mean_charges_e": {"Ba": 1.48, "Sc": 1.88, "In": 1.3, "S": -1.23}, "charges_of_unlike_sites_e": {"S1": -1.04, "S2": -1.33, "S3": -1.29, "S4": -1.34, "S5": -1.16}, "mean_basin_volumes_Å3": {"Ba": 25.6, "Sc": 10.7, "In": 17.9, "S": 30.0}}, "ground_state": {"method": "r²SCAN+rVV10", "program": "our DFT code", "energy_above_hull_meV_per_atom": 14, "magnetic_order": "none"}, "run_times": {"this_property": ["Our DFT code, r²SCAN+rVV10 single point with Bader charges (18 atoms, 120 k-points): 18 s on 16 vCPUs (AMD EPYC)."]}}